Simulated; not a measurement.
{"material": "amorphous Si₂₉B₂₈Al₂₇Zr₁₆ oxynitride with 19% N", "family": "silicate glasses and oxynitrides", "design": {"base": "Al", "second": "Si", "second_percent": 29, "third": "Zr", "third_percent": 16, "fourth": "B", "fourth_percent": 28, "nitrogen": 19}, "nominal_atomic_percent": {"Al": 10.48, "B": 10.87, "N": 11.62, "O": 49.55, "Si": 11.26, "Zr": 6.21}, "method": "One cell of this glass, which learned potentials quenched from the melt and DFT then relaxed. One cell's values scatter about the glass's. Springs kept the hot anions from pairing. So fast a quench leaves more disorder than a real glass has, and the composition may really crystallise or unmix. VASP then calculated the cells in r²SCAN+rVV10 at one k-point, without spin. A cell counts as relaxed if no force is over 0.15 eV/Å. A learned potential proposes how the ions follow a strain or a field, and directions in which it slides are pinned. That can leave one cell's modulus a fifth too high. The moduli are Voigt's averages, an upper bound. Neighbours are counted within 1.32 times the cation's usual distance to its three nearest anions, and their means are over the cations. The mean bond length averages each kind of bond's median. The formation energy is from the elements' crystals and molecules, whose runs had their own cutoff and k-meshes, with no correction. The electrons' responses are plain r²SCAN's. The spectrum is of independent electrons on a finer mesh, with the empty bands raised by HSE06's shift. Tauc's line is fitted where α is 30,000 to 200,000 per cm, and no gap is given where it ends well below the cells' lowest transitions. The index is at 633 nm, from ε∞ in a finite field, with that spectrum's dispersion.", "check_against_measurements": {"summary": "Against measurements on dense films and bulk glasses of oxides and oxynitrides, this method's mean error, and its root-mean-square error in a change, were: density 1% low and 5% (45 cases); Young's modulus 18% low and 21% (29 cases); index 1% high and 3% (34 cases); dielectric constant κ 3% low and 37% (76 cases); Tauc gap 13% low and 23% (31 cases, and 1 with no value). Over amorphous materials of all sorts, they were 1% high and 2% for 50 bond lengths, and 1% high and 13% for 53 coordination numbers. No formation energy or thermal conductivity was compared.", "properties": {"density": {"bar": "met", "least_change_taken_as_resolved": "12%"}, "Young's modulus": {"bar": "missed, with an error in a change of 21% (23% among films), against a bar of 11% and 64% for predicting no change", "least_change_taken_as_resolved": "26%"}, "refractive index": {"bar": "missed, with an error in a change of 4.1% among films, against a bar of 3.5% and 19% for predicting no change", "least_change_taken_as_resolved": "7%"}, "dielectric constant κ": {"bar": "missed, with an error in a change of 37% (45% among films), against a bar of 15% and 90% for predicting no change", "least_change_taken_as_resolved": "45%"}, "Tauc gap": {"bar": "missed, with an error in a change of 23%, against a bar of 9% and 39% for predicting no change", "least_change_taken_as_resolved": "26%"}, "mean bond length": {"bar": "missed, with an error in a change of 2.7% among films, against a bar of 2% and 22% for predicting no change", "least_change_taken_as_resolved": "4%"}, "mean coordination number": {"bar": "missed, with an error in a change of 13% (15% among films), against a bar of 10% and 69% for predicting no change", "least_change_taken_as_resolved": "17%"}}}, "caution": "Some of these results are doubtful; see the notes after them.", "atoms_in_the_cell": {"Al": 11, "B": 11, "N": 12, "O": 51, "Si": 11, "Zr": 7}, "density_g_per_cm3": 3.146, "youngs_modulus_gpa": 86.502, "mean_coordination": 4.0, "mean_bond_length_angstrom": 1.75, "formation_energy_ev_per_atom": -2.613, "static_dielectric_constant": 8.207, "refractive_index": 1.778, "tauc_gap_ev": 4.744, "bulk_modulus_gpa": 83.874, "shear_modulus_gpa": 32.566, "electronic_dielectric_constant": 3.087, "hse06_gap_between_levels_at_gamma_ev": 4.139, "failures": [], "structure_from_the_learned_potential": {"cubic_cell_side_angstrom": 10.745, "positions_angstrom": {"Al": [[8.305, 4.007, 7.852], [5.032, 1.692, 7.001], [8.992, 2.016, 10.526], [2.001, 4.61, 0.622], [7.945, 8.844, 7.653], [2.391, 7.259, 8.203], [10.213, 4.876, 10.157], [2.99, 0.126, 6.038], [3.073, 8.095, 4.252], [8.071, 1.057, 7.766], [1.088, 2.471, 9.014]], "B": [[10.655, 7.821, 7.226], [4.346, 9.756, 8.247], [3.349, 3.721, 2.624], [5.538, 6.936, 4.585], [1.341, 9.886, 8.028], [10.002, 4.045, 1.583], [9.895, 4.555, 3.911], [3.834, 5.93, 10.176], [9.47, 6.594, 8.851], [7.79, 6.26, 3.919], [7.852, 4.545, 0.949]], "N": [[4.513, 10.176, 9.577], [2.602, 8.584, 2.422], [9.62, 5.241, 8.343], [6.774, 1.501, 6.514], [2.731, 1.856, 9.519], [6.451, 5.863, 4.243], [4.36, 4.136, 3.295], [1.483, 0.239, 7.103], [3.529, 4.534, 10.279], [9.057, 3.784, 0.456], [4.71, 3.1, 8.141], [1.031, 8.502, 7.77]], "O": [[8.643, 3.508, 6.188], [6.015, 1.522, 2.284], [8.343, 2.495, 8.826], [9.377, 7.814, 8.132], [9.579, 0.747, 6.974], [2.857, 6.87, 9.819], [4.069, 1.475, 5.491], [8.146, 8.942, 5.946], [1.025, 0.045, 2.537], [6.811, 4.821, 7.793], [0.004, 7.301, 2.294], [9.186, 9.838, 3.568], [4.668, 7.431, 3.653], [9.707, 6.639, 10.206], [7.615, 8.661, 0.344], [4.001, 8.412, 7.857], [9.823, 3.593, 2.859], [5.388, 7.428, 5.842], [0.434, 1.447, 4.941], [6.537, 9.897, 4.11], [2.448, 6.169, 1.579], [1.766, 10.129, 9.38], [2.372, 3.358, 1.876], [7.987, 7.626, 3.549], [0.961, 4.022, 9.841], [7.325, 1.269, 0.155], [1.967, 5.813, 7.316], [6.551, 7.949, 8.175], [4.953, 6.478, 0.049], [4.621, 5.997, 7.943], [9.697, 1.181, 1.345], [7.645, 10.307, 8.637], [4.39, 10.692, 7.266], [8.384, 1.565, 4.32], [10.509, 6.939, 6.263], [0.594, 2.803, 7.306], [3.054, 9.367, 5.301], [10.572, 1.442, 9.779], [8.856, 5.437, 3.998], [8.008, 5.827, 1.324], [6.696, 3.834, 1.076], [4.903, 4.485, 5.899], [4.933, 2.202, 0.007], [10.214, 9.144, 0.397], [0.239, 4.895, 1.205], [0.191, 4.524, 4.728], [6.505, 3.088, 4.43], [5.233, 9.291, 1.26], [3.729, 0.251, 3.189], [1.912, 6.819, 4.132], [2.642, 0.033, 0.775]], "Si": [[6.237, 2.293, 0.917], [7.663, 2.462, 5.434], [5.532, 4.389, 4.408], [1.555, 7.128, 2.576], [3.978, 3.04, 9.682], [0.272, 1.308, 6.542], [7.963, 9.133, 4.365], [3.091, 0.276, 9.96], [2.576, 10.287, 2.361], [5.271, 7.387, 7.451], [5.271, 4.543, 7.477]], "Zr": [[0.396, 10.743, 0.457], [4.372, 7.61, 1.524], [9.981, 0.924, 3.399], [9.07, 7.647, 1.273], [5.471, 0.81, 3.996], [0.364, 5.026, 6.644], [6.452, 10.061, 10.566]]}}, "structure_relaxed_by_dft": {"cubic_cell_side_angstrom": 10.74, "positions_angstrom": {"Al": [[8.32, 4.009, 7.834], [5.03, 1.69, 7.004], [8.993, 2.019, 10.514], [1.997, 4.608, 0.634], [7.934, 8.846, 7.651], [2.374, 7.301, 8.219], [10.21, 4.88, 10.163], [2.991, 0.139, 6.026], [3.097, 8.091, 4.254], [8.072, 1.054, 7.769], [1.084, 2.473, 9.007]], "B": [[10.631, 7.827, 7.208], [4.346, 9.748, 8.249], [3.342, 3.692, 2.629], [5.537, 6.921, 4.579], [1.329, 9.895, 8.011], [9.989, 4.032, 1.589], [9.885, 4.547, 3.916], [3.828, 5.927, 10.161], [9.455, 6.592, 8.853], [7.779, 6.245, 3.922], [7.84, 4.55, 0.956]], "N": [[4.521, 10.153, 9.579], [2.596, 8.581, 2.433], [9.624, 5.245, 8.341], [6.772, 1.493, 6.519], [2.724, 1.859, 9.527], [6.447, 5.842, 4.252], [4.361, 4.123, 3.282], [1.482, 0.254, 7.089], [3.524, 4.536, 10.28], [9.044, 3.785, 0.461], [4.715, 3.097, 8.149], [0.999, 8.519, 7.76]], "O": [[8.639, 3.503, 6.168], [6.032, 1.504, 2.275], [8.351, 2.503, 8.811], [9.355, 7.813, 8.132], [9.575, 0.75, 6.968], [2.844, 6.882, 9.829], [4.064, 1.49, 5.495], [8.162, 8.943, 5.944], [1.031, 0.058, 2.526], [6.823, 4.823, 7.778], [0.008, 7.282, 2.317], [9.18, 9.827, 3.536], [4.682, 7.428, 3.637], [9.702, 6.637, 10.214], [7.633, 8.656, 0.335], [3.973, 8.401, 7.853], [9.798, 3.575, 2.866], [5.364, 7.412, 5.838], [0.426, 1.468, 4.924], [6.537, 9.89, 4.113], [2.449, 6.157, 1.584], [1.784, 10.119, 9.363], [2.365, 3.333, 1.87], [7.963, 7.622, 3.555], [0.959, 4.018, 9.849], [7.33, 1.285, 0.143], [1.977, 5.852, 7.329], [6.523, 7.973, 8.162], [4.954, 6.487, 0.032], [4.623, 5.983, 7.955], [9.71, 1.187, 1.325], [7.65, 10.306, 8.641], [4.376, 10.691, 7.273], [8.364, 1.536, 4.314], [10.492, 6.926, 6.257], [0.588, 2.81, 7.303], [3.064, 9.372, 5.294], [10.565, 1.439, 9.757], [8.864, 5.446, 3.989], [7.998, 5.826, 1.347], [6.679, 3.837, 1.068], [4.897, 4.468, 5.901], [4.92, 2.187, 0.015], [10.223, 9.138, 0.416], [0.238, 4.88, 1.222], [0.197, 4.52, 4.723], [6.492, 3.064, 4.427], [5.246, 9.296, 1.275], [3.736, 0.26, 3.188], [1.946, 6.803, 4.143], [2.662, 0.019, 0.774]], "Si": [[6.233, 2.292, 0.914], [7.659, 2.445, 5.432], [5.522, 4.372, 4.407], [1.564, 7.117, 2.592], [3.972, 3.041, 9.684], [0.271, 1.317, 6.527], [7.965, 9.127, 4.36], [3.107, 0.277, 9.955], [2.581, 10.285, 2.363], [5.249, 7.378, 7.446], [5.279, 4.535, 7.478]], "Zr": [[0.419, 10.736, 0.435], [4.362, 7.61, 1.509], [9.977, 0.929, 3.38], [9.071, 7.647, 1.296], [5.479, 0.825, 4.003], [0.396, 5.031, 6.631], [6.456, 10.061, 10.58]]}}, "notes_on_the_results": {"known_limit": "Over the 6 cells of amorphous Si₂₉B₂₈Al₂₇Zr₁₆ oxynitride with 19% N, 9 of the 66 B atoms have only two neighbours. The learned potential's fast quench often leaves such atoms, so boron's coordination here, and the properties that depend on it, needn't be a real glass's."}, "run_times": ["melt and quench on the learned potential PET-MAD-S 1.6 (with VASP's single points, to correct its pressure), 6 runs (98 to 103 atoms): 3,826 to 7,355 s each on 4 vCPUs (AMD EPYC, Intel Xeon).", "r²SCAN+rVV10 relaxation in VASP, 6 runs (98 to 103 atoms): 245 to 731 s each on 16 vCPUs (AMD EPYC, Intel Xeon).", "r²SCAN response to a field in VASP, 4 runs (98 to 103 atoms): 856 to 1,179 s each on 16 vCPUs (AMD EPYC, Intel Xeon).", "r²SCAN+rVV10 force constants in VASP, 4 runs (98 to 103 atoms): 455 to 795 s each on 16 vCPUs (AMD EPYC, Intel Xeon).", "r²SCAN+rVV10 elastic constants in VASP, 6 runs (98 to 103 atoms): 543 to 947 s each on 16 vCPUs (AMD EPYC, Intel Xeon).", "HSE06 levels in VASP, 4 runs (98 to 103 atoms): 120 to 177 s each on 16 vCPUs (AMD EPYC, Intel Xeon).", "r²SCAN optical spectrum in VASP, 4 runs (98 to 103 atoms): 461 to 578 s each on 16 vCPUs (AMD EPYC, Intel Xeon)."]}